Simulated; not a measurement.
{"material": "Rh on 4H-SiC(0001)", "family": "contacts to silicon carbide", "design": {"semiconductor": "4H-SiC", "face": "(0001)", "contact": "Rh"}, "name": "Rh on 4H-SiC(0001)", "semiconductor": "4H-SiC", "semiconductor_face": "(0001)", "contact": "Rh", "contact_structure": "fcc", "contact_space_group": "Fm-3m", "spin": "none, so any magnetic order is left out", "terminating_element": null, "segregated_element": null, "method": "Periodic cells of alternating semiconductor and contact, each with two interfaces and its own orientation of the contact, which takes the strain. The learned potential PET-MAD chose each cell's endings and arrangement. Our DFT code then relaxed all but the semiconductor's middle in r²SCAN (PAW, 480 eV). A barrier joins r²SCAN's Fermi level to the bulk's HSE06 band edges through the electrostatic potential in that middle, with spin–orbit coupling in the valence edge. It is the named face's, and the interface energy is the mean of that face's and the opposite one's. The interface energy is against the bulk semiconductor and the strained contact, whose strain energy is the learned potential's, at the chemical potentials given, which are in the middle of any range that is left free, and against the pure element for any added atoms. That with no reservoir has each cell at the potentials that favour it least, of those that the two crystals allow. A relaxation has settled once its forces are under 0.12 eV/Å and the next step promises under 0.03 eV, or once they are under 0.35 eV/Å and two steps have gained under 0.03 eV.", "check_against_measurements": {"summary": "This method failed its comparison with measurements on such contacts. Against 8 published barriers of cleanly laid or reacted contacts on bare 6H-SiC, it was 0.39 eV off (root mean square), and 0.18 eV too high on average. Seven more, on oxygen-covered 3C-SiC, were 0.71 eV too low. Over all 15, the difference between two contacts was 0.51 eV off, which is worse than the 0.41 eV of predicting none, and had the right sign in only 12 of 23 pairs that differ by 0.2 eV or more. Most compounds, and interface energies, are unchecked. The calculated gaps are 0.11 to 0.14 eV under the measured ones in Hara's thesis (Kyoto University). So these values are this method's, and aren't known to be a real contact's.", "properties": {}}, "notes": ["on this polar face the barrier is rough, as the potential's slope in the semiconductor's middle is followed in a straight line to the face", "every interface is clean and at 0 K; the search lets the outer 3 to 4 Å of each crystal mix, which for a reactive metal can take up most or all of the contact, as that may be only 11 Å thick", "the search is short and can miss the lowest arrangement, and the barriers have no image lowering or band bending", "the k-mesh is shifted to leave out the zone's centre, so states at a band's very edge aren't sampled; a negative barrier means that the Fermi level lies in the band, and its size is rough", "VASP supplied the band edges' small steps from the k-mesh to the true extrema, and the spin–orbit shift", "the search could add or remove outer atoms, so the element that meets the contact needn't be the one that usually ends this face"], "caution": "Some of these results are doubtful; see the notes after them.", "electron_barrier_eV": 1.89, "hole_barrier_eV": 1.25, "hse06_band_gap_eV": 3.14, "interface_energy_J_per_m2": -0.27, "interface_energy_with_no_reservoir_J_per_m2": 0.31, "values_are": "means over the cells", "cells_without_a_result": 0, "barrier_standard_error_eV": 0.27, "barrier_standard_error_is": "from the 0.27 eV by which such a contact's cells usually scatter", "chemical_potentials_against_the_elements_eV": {"Si": -0.36, "C": -0.36, "Rh": 0.0}, "cells": [{"contact_face": "(111)", "contact_strains_percent": [-0.9, -0.9], "area_angstrom2": 24.6, "formula": "C24Rh22Si29", "electron_barrier_eV": 1.89, "hole_barrier_eV": 1.25, "interface_energy_J_per_m2": -0.27, "rough_electron_barrier_at_the_opposite_face_eV": 1.27, "k_mesh": [6, 6, 1], "largest_force_eV_per_angstrom": 0.066, "relaxation_settled": true, "thickest_mixed_layer_angstrom": 0.9, "contact_atoms": 22, "contact_atoms_over_3.6_angstrom_from_the_semiconductors": 9, "structure_from_the_learned_potential": {"lattice_angstrom": [[0.0, 5.327, 0.0], [-4.614, -2.664, 0.0], [-1.517, -0.009, 35.443]], "species": ["Rh", "Rh", "Rh", "Rh", "Si", "Rh", "Rh", "Rh", "Si", "Si", "Si", "C", "C", "C", "Si", "Si", "Si", "C", "C", "C", "Si", "Si", "Si", "C", "C", "C", "Si", "Si", "Si", "C", "C", "C", "Si", "Si", "Si", "C", "C", "C", "Si", "Si", "Si", "C", "C", "C", "Si", "Si", "Si", "C", "C", "C", "Si", "Si", "Si", "C", "C", "C", "Si", "Si", "Si", "Rh", "Rh", "Rh", "Si", "Rh", "Rh", "Rh", "Rh", "Rh", "Rh", "Rh", "Rh", "Rh", "Rh", "Rh", "Rh"], "cartesian_positions_angstrom": [[-3.836, -0.485, -13.838], [-3.815, 2.258, -13.831], [-1.589, 3.571, -13.834], [-1.543, 0.895, -13.662], [-4.613, 0.888, -12.112], [-1.894, 2.445, -11.28], [-2.711, -0.204, -11.284], [-0.012, 0.415, -11.278], [-3.364, 1.614, -9.741], [-4.61, -0.561, -9.74], [-1.259, 4.267, -9.741], [-4.614, -0.875, -7.872], [-1.526, 4.43, -7.873], [-3.09, 1.767, -7.874], [-1.539, 0.886, -7.268], [-3.076, 3.55, -7.267], [-4.614, 0.886, -7.198], [-1.538, 0.887, -5.366], [-3.076, -1.776, -5.365], [-4.613, 0.887, -5.327], [-4.614, -0.894, -4.72], [-1.542, 4.441, -4.72], [-3.071, 1.777, -4.72], [-4.614, -0.888, -2.836], [-1.538, 4.44, -2.836], [-3.076, 1.776, -2.836], [-3.076, 0.0, -2.205], [0.0, 0.0, -2.205], [-1.538, 2.664, -2.205], [-3.076, 0.0, -0.312], [0.0, 0.0, -0.312], [-1.538, 2.664, -0.312], [-4.614, -0.888, 0.312], [-1.538, 4.44, 0.312], [-3.076, 1.776, 0.312], [-4.614, -0.888, 2.199], [-1.538, 4.44, 2.199], [-3.076, 1.776, 2.199], [-1.538, 0.888, 2.83], [-3.076, -1.776, 2.83], [-4.614, 0.888, 2.83], [-1.537, 0.888, 4.722], [-3.075, -1.775, 4.722], [-4.613, 0.889, 4.723], [-4.613, -0.888, 5.352], [-1.538, 4.44, 5.352], [-3.074, 1.777, 5.352], [-3.073, 1.781, 7.237], [-1.54, 4.443, 7.237], [-4.613, -0.888, 7.236], [-4.614, 2.662, 7.877], [-1.533, 2.669, 7.877], [-3.08, 0.006, 7.877], [-4.614, 2.649, 9.768], [-3.09, 0.011, 9.768], [-1.523, 2.675, 9.768], [-4.613, -0.906, 10.431], [-3.058, 1.79, 10.43], [-1.555, -0.874, 10.433], [-2.577, 2.07, 12.711], [-4.593, -1.455, 12.716], [-2.028, -0.61, 12.719], [-4.603, 0.89, 13.037], [-3.05, 0.847, 15.027], [-0.726, 4.908, 15.024], [-0.795, 2.232, 15.031], [-3.059, 3.55, 14.998], [-1.528, 3.55, 17.238], [-3.833, 2.214, 17.21], [-1.535, 0.89, 17.267], [-3.824, -0.444, 17.211], [-2.297, 2.216, 19.453], [-4.59, 0.882, 19.439], [-2.296, -0.433, 19.456], [-4.594, -1.782, 19.34]]}, "structure_relaxed_in_r2scan": {"lattice_angstrom": [[0.0, 5.327, 0.0], [-4.614, -2.664, 0.0], [-1.506, 0.012, 35.436]], "species": ["Rh", "Rh", "Rh", "Rh", "Si", "Rh", "Rh", "Rh", "Si", "Si", "Si", "C", "C", "C", "Si", "Si", "Si", "C", "C", "C", "Si", "Si", "Si", "C", "C", "C", "Si", "Si", "Si", "C", "C", "C", "Si", "Si", "Si", "C", "C", "C", "Si", "Si", "Si", "C", "C", "C", "Si", "Si", "Si", "C", "C", "C", "Si", "Si", "Si", "C", "C", "C", "Si", "Si", "Si", "Rh", "Rh", "Rh", "Si", "Rh", "Rh", "Rh", "Rh", "Rh", "Rh", "Rh", "Rh", "Rh", "Rh", "Rh", "Rh"], "cartesian_positions_angstrom": [[-3.842, -0.478, -13.845], [-3.843, 2.249, -13.858], [-1.59, 3.545, -13.839], [-1.56, 0.884, -13.713], [-4.611, 0.894, -12.132], [-1.903, 2.451, -11.267], [-2.708, -0.217, -11.27], [0.007, 0.426, -11.266], [-3.376, 1.603, -9.733], [-4.612, -0.54, -9.729], [-1.238, 4.266, -9.733], [-4.613, -0.87, -7.868], [-1.522, 4.431, -7.87], [-3.09, 1.767, -7.87], [-1.537, 0.888, -7.269], [-3.075, 3.552, -7.269], [-4.613, 0.888, -7.19], [-1.538, 0.888, -5.364], [-3.075, -1.775, -5.364], [-4.613, 0.888, -5.321], [-4.614, -0.892, -4.722], [-1.541, 4.442, -4.722], [-3.072, 1.778, -4.722], [-4.614, -0.888, -2.836], [-1.538, 4.44, -2.836], [-3.076, 1.776, -2.836], [-3.076, 0.0, -2.205], [0.0, 0.0, -2.205], [-1.538, 2.664, -2.205], [-3.076, 0.0, -0.312], [0.0, 0.0, -0.312], [-1.538, 2.664, -0.312], [-4.614, -0.888, 0.312], [-1.538, 4.44, 0.312], [-3.076, 1.776, 0.312], [-4.614, -0.888, 2.199], [-1.538, 4.44, 2.199], [-3.076, 1.776, 2.199], [-1.538, 0.888, 2.83], [-3.076, -1.776, 2.83], [-4.614, 0.888, 2.83], [-1.538, 0.886, 4.723], [-3.076, -1.777, 4.723], [-4.614, 0.887, 4.725], [-4.614, -0.89, 5.35], [-1.539, 4.438, 5.352], [-3.075, 1.775, 5.351], [-3.074, 1.775, 7.24], [-1.542, 4.438, 7.24], [-4.615, -0.893, 7.239], [-4.616, 2.657, 7.872], [-1.535, 2.663, 7.874], [-3.081, -0.001, 7.873], [-4.617, 2.642, 9.771], [-3.094, 0.003, 9.772], [-1.525, 2.667, 9.776], [-4.615, -0.912, 10.425], [-3.065, 1.779, 10.418], [-1.556, -0.884, 10.42], [-2.56, 2.068, 12.704], [-4.588, -1.474, 12.721], [-2.039, -0.602, 12.716], [-4.603, 0.889, 13.01], [-3.062, 0.874, 15.015], [-0.728, 4.916, 15.006], [-0.779, 2.234, 15.002], [-3.053, 3.558, 14.985], [-1.525, 3.548, 17.219], [-3.827, 2.215, 17.201], [-1.525, 0.891, 17.225], [-3.816, -0.436, 17.199], [-2.304, 2.221, 19.428], [-4.594, 0.884, 19.416], [-2.29, -0.428, 19.428], [-4.594, -1.77, 19.328]]}}], "notes_on_the_results": {"notes": ["a negative interface energy may mean that the two crystals gain by reacting, or may come from where a free chemical potential was put in its range. The barrier is that of the arrangements found, and another search could give a different one", "the search could add or remove atoms at the chemical potentials given, as if from a reservoir, and the interface energy includes what that gained; had the two crystals been their only source, with pure elements left over, the same cells would give 0.31 J/m², or less if those elements reacted in turn"]}, "run_times": ["structure search with the learned potential PET-MAD, 5 runs (75 to 194 atoms): 478 to 974 s each on 16 vCPUs (AMD EPYC, Intel Xeon).", "r²SCAN relaxation in our DFT code (75 atoms): 97 s on 16 vCPUs (Intel Xeon).", "r²SCAN single point in our DFT code (75 atoms): 257 s on 16 vCPUs (AMD EPYC)."]}